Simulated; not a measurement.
{"formula": "Rb2CdNp3S8", "space_group": "Cm", "property": "refractive index and optical absorption", "method": {"name": "r²SCAN+rVV10 by independent particles, moved to HSE06's gap, without excitons, local fields, phonons or spin–orbit coupling", "program": "dft", "known_error": "We have no test on magnets, and in our tests on 54 other crystals with direct gaps over 1.2 eV, it missed the refractive index measured below the gap by 3% on average."}, "notes": ["Spin–orbit coupling, which is left out, splits a partly filled f shell, and may change the gap and this spectrum markedly.", "The onsets share the error of HSE06's gap. We have no test on such magnets, and in our tests on four magnetic dioxides of actinides HSE06 missed the measured gap by 0.3 eV on average.", "The remaining notes are on the crystal's structure and ground state.", "A partly filled 5f shell has several states in r²SCAN, and a calculation can end in one that is up to 0.1 eV per atom above the lowest, with another gap and another ranking of the magnetic orders. An order of the 5f electrons can distort a crystal far more here than it really does: in our tests it strained a cubic one by 3.5%.", "The ground state's moments on neptunium are the spins alone, without the orbital moments that spin–orbit coupling brings. The real moments on neptunium, and their order, may be quite different, or they may vanish.", "r²SCAN puts the filled 5f levels of neptunium too high and the empty ones too low, so the real gap may be much wider than r²SCAN's.", "r²SCAN+rVV10 can choose the wrong magnetic order, or give one to a crystal that really has none."], "caution": "Some of these results are doubtful; see the notes after them.", "structure": {"cell": {"a": 13.685, "b": 8.03, "c": 9.778, "beta": 124.69}, "sites": [["Rb", "2a", 0, 0, 0], ["Rb", "2a", 0.3183, 0, 0.0353], ["Cd", "2a", 0.5133, 0, 0.5436], ["Np", "2a", 0.0034, 0, 0.4848], ["Np", "4b", 0.2556, 0.2529, 0.491], ["S", "2a", 0.2471, 0, 0.6675], ["S", "2a", 0.2769, 0, 0.3258], ["S", "2a", 0.7378, 0, 0.6649], ["S", "2a", 0.762, 0, 0.3071], ["S", "4b", 0.019, 0.2351, 0.3062], ["S", "4b", 0.4964, 0.2721, 0.6855]], "relaxed_in": "r²SCAN+rVV10", "starting_structure": "a calculated one from the Alexandria database"}, "values": {"refractive_index_at_long_wavelengths": 2.17, "electronic_permittivity": 4.71, "refractive_index_at_589_nm": 2.33, "refractive_index_at_589_nm_by_polarisation": {"perpendicular to the ab plane": 2.07, "along a": 2.44, "along b": 2.45}, "birefringence_at_long_wavelengths": 0.257, "birefringence_at_589_nm": 0.38, "abbe_number": null, "onset_of_direct_absorption_at_1_per_μm_eV": 2.41, "onset_above_band_gap_eV": 0.08, "onset_of_direct_absorption_at_10_per_μm_eV": 2.89, "direct_absorption_at_589_nm_per_μm": 0, "efficiency_of_an_ideal_solar_cell_0.5_μm_thick_by_direct_absorption_percent": 13.4}, "ground_state": {"method": "r²SCAN+rVV10", "program": "dft", "energy_above_hull_meV_per_atom": 76, "magnetic_order": "antiferromagnetic", "kind_of_order_is_decided_in_this_method": false}, "notes_on_the_results": {"notes": ["Every transition is moved up by 1.35 eV, which makes the least direct gap 2.37 eV, as in HSE06. The band gap in HSE06 is 2.34 eV, and without phonons nothing is absorbed between the two.", "The transition across r²SCAN+rVV10's least direct gap is forbidden or nearly so: its Kane energy 2|p|²/m is under 0.01 eV. The first transition at that point whose mean Kane energy is 1 eV or more lies 2.85 eV higher.", "Some polarisation reaches 1 per μm at 2.40 eV, and at 2.83 eV all of them do, a spread of 0.43 eV. The first polarisation lies along b and the last nearly perpendicular to the ab plane, 90° apart. In between, the strongest absorption falls back to 1.5 per μm, at 2.47 eV.", "Up to 9 eV, the mean ε₂, smoothed by 0.1 eV, has a peak of 5.0 at 5.7 eV.", "The mean index rises by 0.2676 from 656 to 486 nm, for an Abbe number of 5.0, which doesn't count, since the crystal absorbs at or near those wavelengths.", "Sunlight (AM1.5G) offers 8.4 mA/cm² above the band gap of 2.34 eV, of which a film 500 nm thick on a mirror, with no reflection at its front, absorbs 7.2. With only the radiative loss of a perfect absorber with that gap, a film's efficiency would be 13.4%. That is as uncertain as the absorption near the edge.", "The shift exceeds the gap that it corrects, so the strength of the absorption near the edge is uncertain. Where that absorption is strong, the index is uncertain too, even at long wavelengths. In a magnet one shift for all transitions is crude, and those within an ion's own shell, which colour many such crystals, are missing. With Np, spin–orbit coupling could lower the edge by anything from almost nothing to about 1.2 eV, and no value from this spectrum is corrected for that. If p, d or f levels of Np form a band edge, spin–orbit coupling mixes them, which can brighten a weak or forbidden transition, though not one that parity forbids, and can shrink the spread between polarisations. r²SCAN+rVV10 misplaces the f levels of Np, so the transitions from or to them are unreliable.", "The remaining notes are on the crystal's structure and ground state.", "The crystal's relaxation began in space group R3m with 14 atoms in the primitive cell, and didn't keep that symmetry.", "The magnetic order is undecided, since the states that were compared may fill their orbitals differently.", "An earlier run with moments ended about 14 meV per atom below the ground state that is given, in a state of the electrons that the final runs didn't find again. So the crystal's energy is probably too high by about that, and the differences between its magnetic orders are in doubt."]}, "run_times": {"this_property": ["HSE06 single point with band energies, 2 runs (28 atoms, 15 k-points, bands at 8 k-points, spin-polarised): 37 to 47 min each on 32 vCPUs (Intel Xeon).", "PBEsol+U single point, 2 runs (28 atoms, 4 k-points, spin-polarised): 57 s to 6.9 min each on 4 vCPUs (Intel Xeon).", "PBEsol+U search for the lowest filling of the orbitals (28 atoms, 4 k-points, spin-polarised, light settings): 13 min on 4 vCPUs (Intel Xeon).", "r²SCAN+rVV10 single point with independent-particle optics, with its SCF unconverged (28 atoms, 50 k-points, 225 empty bands, spin-polarised): 8.3 min on 16 vCPUs (AMD EPYC).", "r²SCAN+rVV10 single point with independent-particle optics (28 atoms, 50 k-points, 225 empty bands, k·p interpolation between the k-points, spin-polarised): 75 min on 32 vCPUs (Intel Xeon).", "r²SCAN+rVV10 single point with independent-particle optics (28 atoms, 50 k-points, 1 k-point for the optics, 117 empty bands, spin-polarised): 16 min on 16 vCPUs (Intel Xeon).", "Together these used 93 vCPU-hours."]}}